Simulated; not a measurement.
{"formula": "Ce3IrI3", "space_group": "I4_132", "property": "orbital make-up of the electronic states", "method": {"name": "r²SCAN+rVV10, with Löwdin's projections of the states", "program": "our DFT code", "known_error": "In our tests on 61 crystals, our DFT code and VASP agreed within 0.05 eV on a centre and 1 point on a share nine times in ten, but another choice of orbitals often changes a share by 10 to 60% of itself, and typically moves a centre by 0.1 eV, or by 0.3 for an early metal's d and 0.7 for a metal's p."}, "notes": ["Our DFT code projects the states on free atoms' orbitals, made orthogonal by Löwdin's method, and our own script averages over energy, so counts and shares are approximate.", "A shell's centre is the mean energy of the middle 80% of its filled states, over all its element's atoms, and its marks are the means around their 10% and 90% points. Its count includes its share of the bonds, so a formally empty shell has one too.", "Energies are from the Fermi level, and states are counted down to −12 eV, or −17 for Ce 5d and I 5p. A shell may have gaps between its marks, so its centre is a mean and needn't be a level. Weight in a distant band can pull a mark far out, and the centre too.", "Densities of states are of both spins, and are converged to about 5%, except beside narrow peaks and in dips. Those at the Fermi level are averaged over about 0.1 eV, so beside a steep edge they take in its tail.", "The rest of the states lies in shells that aren't named, such as most elements' outer s, or in no orbital, as between the atoms. Most metals' empty p shells aren't projected on, so their neighbours' counts and shares take in part of that weight.", "The d shell of Ce is wide enough to take in part of the neighbours' states, so its weight in the filled states and at the Fermi level can be too high.", "These states are calculated without spin–orbit coupling, which would split Ce 4f, I 5p and Ir 5d.", "The remaining notes are on the crystal's structure and ground state.", "r²SCAN leaves the 4f electron of trivalent Ce at the Fermi level, which can make an insulator a metal. A partly filled 4f shell has several states in r²SCAN, and a calculation can end in one that is up to 0.1 eV per atom above the lowest.", "Without a U, r²SCAN+rVV10 can turn an insulating oxide or halide with moments into a metal.", "r²SCAN+rVV10 can give a metal moments that are too large, or that the real one lacks, and can choose the wrong order."], "caution": "The crystal's structure or ground state is in some doubt; see the notes after the results.", "values": {"filled_shells": {"Ce 5d": {"electrons_per_atom": 2.1, "centre_eV": -2.8, "lower_mark_eV": -6.6, "upper_mark_eV": -0.3}, "Ce 4f": {"electrons_per_atom": 1.2, "centre_eV": -0.47, "lower_mark_eV": -2.3, "upper_mark_eV": -0.2}, "Ir 5d": {"electrons_per_atom": 7.9, "centre_eV": -2.88, "lower_mark_eV": -3.4, "upper_mark_eV": -2.6}, "I 5p": {"electrons_per_atom": 5.2, "centre_eV": -4.52, "lower_mark_eV": -5.5, "upper_mark_eV": -3.5}}, "states_at_the_fermi_level_per_eV_per_atom": 0.19, "mean_states_per_eV_per_atom_in_ranges_from_the_fermi_level": {"−1.5 to 0 eV": 0.57, "−0.3 to 0 eV": 0.88, "0 to 0.3 eV": 0.46, "0 to 1.5 eV": 2.15}, "shares_at_the_fermi_level_percent": {"Ce 5d": 63, "Ce 4f": 18, "I 5p": 3, "Ir 5d": 1, "the rest": 14}, "states_at_the_fermi_level_per_eV_per_atom_of_its_element": {"Ce 5d": 0.27, "Ce 4f": 0.08, "Ir 5d": 0.016, "I 5p": 0.014}}, "structure": {"cell": {"a": 12.413}, "sites": [["Ce", "24g", 0.125, 0.1044, 0.3544], ["Ir", "8a", 0.125, 0.125, 0.125], ["I", "24h", 0.125, 0.3862, 0.8638]], "relaxed_in": "r²SCAN+rVV10", "starting_structure": "a calculated one from the Materials Project"}, "ground_state": {"method": "r²SCAN+rVV10", "program": "our DFT code", "energy_above_hull_meV_per_atom": 0, "magnetic_order": "ferrimagnetic", "kind_of_order_is_decided_in_this_method": false}, "notes_on_the_results": {"notes": ["Within 1.5 eV of the Fermi level the density of states, per eV and atom and averaged over about 0.1 eV, is highest (6.03) at the upper end of that range. Unaveraged, it is under 0.002, as in a gap or a very light band, from about −2.38 to −0.93 eV.", "The remaining notes are on the crystal's structure and ground state.", "The magnetic order is undecided, since the lowest states are too close to rank with confidence.", "Relaxing the crystal in its magnetic order failed or led to another order, so its structure is not its own minimum.", "The ground state leaves out spin–orbit coupling, which would change its few states at the Fermi level."]}, "run_times": {"this_property": ["Our DFT code, r²SCAN+rVV10 single point with density of states, with its SCF unconverged (28 atoms, 4×4×4 k-mesh, 8×8×8 k-mesh for the density of states, spin-polarised): 30 min on 16 vCPUs (Intel Xeon).", "Our DFT code, r²SCAN+rVV10 single point with density of states (28 atoms, 4×4×4 k-mesh, 8×8×8 k-mesh for the density of states, spin-polarised): 1.7 h on 32 vCPUs (Intel Xeon).", "Together these used 64 vCPU-hours."]}}